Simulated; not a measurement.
{"formula": "LuVO4", "space_group": "I4_1/a", "property": "dielectric response", "method": {"name": "r²SCAN perturbation theory, at 0 K", "program": "dft", "known_error": "In our tests against measurements, in r²SCAN, electronic permittivities under 5, in transition metals' compounds, were typically 10% off (4 crystals), and static ones under 20 were 4% off (85, mostly measured at room temperature)."}, "notes": ["The indices and the reflectance, at normal incidence, hold well below the gap and above the vibrations, and the polarisability is by Clausius and Mossotti's relation. A single permittivity is a mean over directions, and the single index and the reflectance follow from the mean electronic permittivity. The principal indices are listed lowest first, and the birefringence is their spread.", "Tensors have x along a and y in the plane of a and b, and a Born tensor is that of the atom at its site's listed position, with a row for each direction of the field.", "The listed frequencies are harmonic, at Γ and transverse, with each degenerate set given once. Stability away from Γ wasn't calculated.", "The remaining notes are on the crystal's structure and ground state.", "A real form can lie above another if it is made at high pressure or temperature. DFT can also misrank two forms, as r²SCAN puts rutile above anatase, and hcp Co above bcc.", "In our tests on thirteen oxides of pentavalent V, the gap in r²SCAN was from 13% narrower than the measured one to 30% wider, and more often wider."], "values": {"static_permittivity": 15.9, "electronic_permittivity": 4.84, "ionic_permittivity": 11.1, "refractive_index": 2.2, "principal_refractive_indices": [2.123, 2.238, 2.238], "birefringence": 0.115, "reflectance_below_the_gap": 0.141, "electronic_polarisability_Å3_per_formula_unit": 9.1, "static_permittivity_tensor": [[17.8, 0, 0], [0, 17.8, 0], [0, 0, 12.2]], "electronic_permittivity_tensor": [[5.01, 0, 0], [0, 5.01, 0], [0, 0, 4.51]], "born_charges_e": [{"site": "Lu", "mean": 4.44, "tensor": [[4.59, 0.2, 0], [-0.2, 4.59, 0], [0, 0, 4.14]]}, {"site": "V", "mean": 4.51, "tensor": [[4.73, -0.35, 0], [0.35, 4.73, 0], [0, 0, 4.07]]}, {"site": "O", "mean": -2.24, "tensor": [[-1.9, -0.95, 0.43], [-1.03, -2.76, 0.87], [0.32, 0.91, -2.05]]}], "infrared_active_frequencies_cm-1": [167, 171, 223, 265, 363, 493, 732, 744], "permittivity_that_each_adds": [5.55, 1.07, 0.77, 0.83, 0.64, 0.12, 0.55, 1.53], "other_optical_frequencies_cm-1": [114, 134, 190, 214, 258, 325, 336, 350, 376, 437, 449, 512, 764, 819, 826, 843], "highest_polar_longitudinal_frequency_cm-1": 915}, "measured": ["Measured: highest zone-centre phonon 830 cm⁻¹ (Raman)."], "structure": {"origin_choice": 2, "cell": {"a": 4.97, "c": 10.992}, "sites": [["Lu", "4a", 0, 0.25, 0.125], ["V", "4b", 0, 0.25, 0.625], ["O", "16f", 0.1502, 0.006, 0.2938]], "relaxed_in": "r²SCAN", "starting_structure": "a calculated one from the Materials Project"}, "ground_state": {"method": "r²SCAN", "program": "dft", "energy_above_hull_meV_per_atom": 21, "magnetic_order": "none"}, "notes_on_the_results": {"notes": ["Of the 11.1 that the ions add to the mean permittivity, 5.55 comes from the vibration at 167 cm⁻¹ (kinetic energy 65% O and 28% Lu), 1.53 from that at 744 cm⁻¹ (63% O and 37% V) and 1.07 from that at 171 cm⁻¹ (41% V, 36% Lu and 22% O). The polar vibrations' mean frequency, weighted by what each adds and taken over inverse squares, is 202 cm⁻¹.", "The lowest optical vibration's kinetic energy is 96% Lu, and the highest one's 100% O.", "The structure's symmetry forbids piezoelectricity.", "The remaining notes are on the crystal's structure and ground state.", "The crystal lies 21 meV per atom above another structure of this formula, a measured one (COD 9013518) in space group I4_1/amd."]}, "run_times": {"this_property": ["r²SCAN DFPT Γ-point phonons, permittivity and Born charges with their ground state (12 atoms, 128 k-points): 2.2 min on 16 vCPUs (AMD EPYC)."]}}